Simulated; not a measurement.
{"formula": "Ag2InGaSe4", "space_group": "I-4", "property": "point defect", "of": {"defect": "N on Se's site"}, "method": {"name": "r²SCAN+rVV10 supercell at one k-point, searched from several starting structures in PBEsol, corrected for its size, and set against HSE06's band edges", "program": "VASP 6.6.1, with our DFT code for the band edges and the permittivity, and pydefect 0.10.1 for the correction", "known_error": "Twenty-four acceptors' levels were 0.26 eV from measured ones on average, and mostly too deep; formation energies were 0.5 eV off for Schottky and Frenkel pairs, nearly all in halides, and a like calculation of neutral oxygen vacancies was 0.8 eV off."}, "notes": ["Charges from +1 to −1 were calculated, in a supercell of 48 atoms whose images lie 11.1 Å apart. There, at one mean-value k-point, away from Γ, VASP relaxed eight defect structures with PBEsol, and then, with r²SCAN+rVV10, the best at each charge that the defect held. A relaxation stops, often at its first step in the second functional, once it is predicted to gain under 4 meV more in the first or 8 meV in the second, and that gain is counted. One that runs out of steps may have up to 50 meV left. The size correction (after Kumagai and Oba) uses a static permittivity of 10.7 to 11.0 by axis.", "N₂ is taken as no richer than at 1000 K and 1 bar, and all else is at 0 K.", "The remaining notes are on the crystal's structure and ground state.", "r²SCAN+rVV10 puts Cu's and Ag's filled d levels too high, so such a compound's gap is typically 0.6 to 1.1 eV too narrow, and can close."], "caution": "Some of these results are doubtful; see the notes after them.", "structure": {"cell": {"a": 6.048, "c": 11.377}, "sites": [["Ag", "2a", 0, 0, 0], ["Ag", "2c", 0, 0.5, 0.25], ["In", "2b", 0, 0, 0.5], ["Ga", "2d", 0, 0.5, 0.75], ["Se", "8g", 0.2316, 0.2643, 0.6312]], "relaxed_in": "r²SCAN+rVV10", "starting_structure": "a calculated one from the Materials Project"}, "values": {"host_band_gap_eV": 1.18, "stable_charges": [0, -1], "transition_levels": [{"charges": "0/-1", "above_valence_band_eV": 0.36, "below_conduction_band_eV": 0.83}], "formation_energy_with_fermi_level_at_valence_band_top_eV": {"+1": 3.86, "0": 3.15, "-1": 3.5}, "formation_energy_with_fermi_level_in_mid_gap_eV": 2.91, "growth_for_these_energies": {"favours_the_defect": "most", "chemical_potentials_from_elements_at_0_K_eV": {"N": -1.03, "Se": -0.58}, "in_equilibrium_with": ["elemental Ag", "N₂ gas at 1000 K and 1 bar", "solid AgGaSe₂ from the Materials Project", "solid AgInSe₂ from the Materials Project", "solid InGaSe₃ from the Materials Project"]}, "unpaired_electrons": {"0": 1, "-1": 0}}, "ground_state": {"method": "r²SCAN+rVV10", "program": "our DFT code", "energy_above_hull_meV_per_atom": 1, "magnetic_order": "none"}, "notes_on_the_results": {"notes": ["Aligned by the mean electrostatic potential, HSE06's valence-band top lies 0.35 eV below r²SCAN+rVV10's, and its conduction-band bottom 0.25 eV above r²SCAN+rVV10's, whose gap is 0.59 eV with the supercell's settings. Unless it is said below, a deep level stays put while those edges move, so its depth changes by that edge's shift.", "At a charge of −1, it has 1 Ga at 1.87 Å, 1 In at 2.11 Å and 2 Ag at 2.22 Å, where Se had 1 Ga at 2.41 Å, 1 In at 2.60 Å and 2 Ag at 2.64 Å, and lies 0.3 Å off the site. At a charge of 0, with one unpaired electron and 36% of the atoms' spin on one N and one Ag, it has 1 Ga at 1.90 Å, 1 In at 2.14 Å and 2 Ag at 2.21 Å, where Se had 1 Ga at 2.41 Å, 1 In at 2.60 Å and 2 Ag at 2.64 Å, and lies 0.3 Å off the site.", "The following capture's numbers are only for information, and aren't settled, since its level may in truth be shallow. At a charge of 0 the defect can capture an electron from the conduction-band bottom, which frees 0.83 eV. The atoms then move, by 1.2 amu^½ Å in mass-weighted distance, and give 0.10 eV to phonons, so the emission peaks at 0.73 eV. Of that relaxation, 0.05 eV is the correction for the cell's size, mostly for the ions' polarisation beyond it. The motion and its forces are only those within the cell. They relax too little within the cell for the phonons' energy to be told from noise, but by a classical estimate the band is 0.17 eV wide at half its height at 300 K. As it came, that energy is 38 meV, for a Huang–Rhys factor of 2.6, which is only for information. The two states' parabolas cross 1.3 eV up, which is the classical barrier to capture without light. Any error in HSE06's gap passes into these energies.", "These further numbers aren't settled. At a charge of 0 the search for a trapped hole found one that is bound by 0.30 eV, but only 22% of it lies on its leading atom. The distortion that traps the hole costs 0.15 eV, so that its light would peak at 0.73 eV.", "At a charge of +1, where it isn't stable, the last carriers may be the band's own, which only so small a cell holds near the defect. The depth of the level (0/−1) is nearly all the valence-band top's move to HSE06's and the size correction, so it may in truth be shallow. Only the nearest neighbours are listed, so longer bonds may be left out."]}, "run_times": {"this_property": ["Our DFT code, r²SCAN single point, 2 runs (8 atoms): 7 s (4×4×4 k-mesh) and 19 s (200 k-points) on 4 vCPUs (AMD EPYC).", "Our DFT code, r²SCAN single point with band energies, 2 runs (8 atoms, 5×5×5 k-mesh): 12 s (bands at 3 k-points) and 23 s (bands at 97 k-points) on 4 vCPUs (AMD EPYC).", "Our DFT code, HSE06 single point (8 atoms, 75 k-points): 30 s on 16 vCPUs (AMD EPYC).", "Our DFT code, r²SCAN single point with band energies (8 atoms, 5×5×5 k-mesh, bands at 4 k-points): 10 s on 4 vCPUs (AMD EPYC).", "Our DFT code, r²SCAN DFPT Γ-point phonons, permittivity and Born charges with their ground state (8 atoms, 200 k-points, further k-points of its own for the field's response): 5.1 min on 4 vCPUs (Intel Xeon 6975P-C).", "pydefect, finite-size charge corrections, 14 runs: 1 to 5 s each on 4 vCPUs, summing to 35 s.", "Its runs, timed or not, include those on the perfect crystal, and any on an element, but not those behind its hull of competing phases."]}}